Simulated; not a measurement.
{"formula": "GaN", "space_group": "F-43m", "property": "point defect", "of": {"defect": "P on N's site"}, "method": {"name": "HSE06 supercell at one k-point, with the atoms held where r²SCAN left them after a search in PBEsol, and corrected for its size", "program": "VASP 6.6.1, with our DFT code for the band gap and the permittivities, and pydefect 0.10.1 for the correction", "known_error": "This sort of defect wasn't checked systematically, but donors' levels deeper than 0.1 eV were 0.3 eV from measured ones on average, and anion vacancies' 0.5 eV."}, "notes": ["An electron that might trap itself beside it wasn't sought. Only the nearest neighbours are listed, so longer bonds may be left out.", "The remaining notes are on the crystal's structure and ground state.", "The gap in r²SCAN is typically 20 to 30% too narrow, by our tests."], "caution": "Some of these results are doubtful; see the notes after them.", "values": {"host_band_gap_eV": 3.0, "stable_charges": [1, 0], "transition_levels": [{"charges": "+1/0", "above_valence_band_eV": 0.48, "below_conduction_band_eV": 2.53}]}, "structure": {"cell": {"a": 4.498}, "sites": [["Ga", "4a", 0, 0, 0], ["N", "4c", 0.25, 0.25, 0.25]], "relaxed_in": "r²SCAN", "starting_structure": "a calculated one from the Open Quantum Materials Database"}, "ground_state": {"method": "r²SCAN", "program": "our DFT code", "energy_above_hull_meV_per_atom": 7, "magnetic_order": "none"}, "repeats": [{"of": "the study of a defect in HSE06", "report": ["Our DFT code repeated one HSE06 run for each charge that counts, on the structure that was picked from VASP's runs, with its own PAW files. Counting from the valence-band top, it has (+1/0) at 0.46 eV (0.48 eV). VASP's values are in brackets. The gap, the step from the supercell's k-point to the true valence-band top and the permittivity weren't repeated. Our DFT code's orbitals weren't examined, so VASP's runs decide which states count.", "VASP finds no acceptor level, and the states that our DFT code repeated give none."], "run_times": {"this_calculation": ["Our DFT code, HSE06 single point, 4 runs (54 atoms, 1 k-point): from 30 s to 58 s (spin-polarised, charged cell) on 16 vCPUs (AMD EPYC), summing to 2.8 min.", "pydefect, finite-size charge corrections, 2 runs: 2 s each on 4 vCPUs (Intel Xeon).", "Our DFT code, r²SCAN single point with band energies (2 atoms, 9×9×9 k-mesh, bands at 26 k-points): 4 s on 4 vCPUs (AMD EPYC).", "Together these used 45 vCPU-minutes."]}}], "notes_on_the_results": {"notes": ["Charges from +2 to −2 were calculated, in a supercell of 54 atoms whose images lie 9.5 Å apart. There, at one mean-value k-point, away from Γ, VASP relaxed 13 defect structures with PBEsol, and then, with r²SCAN, the best at each charge that the defect held. A relaxation stops, often at its first step in the second functional, once it is predicted to gain under 4 meV more in the first or 8 meV in the second, and that gain is counted. One that runs out of steps may have up to 50 meV left. The size correction (after Kumagai and Oba) uses a static permittivity of 9.9.", "VASP then ran HSE06 on three of the defect's structures and on the perfect cell, with the atoms held. Those are the states that were stable in r²SCAN or might become so, and the hybrid hasn't tested any other charge. The valence-band top is the perfect cell's highest level, moved by r²SCAN's step from its k-point to the true top, and the gap of 3.0 eV is HSE06's by our DFT code.", "As the Fermi level rises through the gap, the defect's charge goes from +1 to 0. (+1/0) lies 0.48 eV above the valence-band top and 2.53 eV below the conduction-band bottom. No negative state was found to be stable in the gap.", "Counting from the valence-band top, the study from r²SCAN's energies, in the same gap, has (+1/0) at 0.67 eV.", "At a charge of 0, it has 4 Ga at 2.16 Å, where N had 4 Ga at 1.95 Å. At a charge of +1, with one unpaired electron and 58% of the atoms' spin on one P and two N, it has 4 Ga at 2.17 to 2.21 Å, where N had 4 Ga at 1.95 Å.", "HSE06 often makes so wide a gap too narrow, by a few tenths of an eV or, in the widest, by over 2 eV, so levels may lie further from one edge or both than is given, and one just inside the true gap may be missed.", "The remaining notes are on the crystal's structure and ground state.", "The crystal lies 7 meV per atom above another structure of this formula, one from the Materials Project in space group P6_3mc."]}, "run_times": {"this_property": ["Our DFT code, r²SCAN single point (2 atoms, 7×7×7 k-mesh): 3 s on 4 vCPUs (Intel Xeon 6975P-C).", "Our DFT code, HSE06 single point (2 atoms, 7×7×7 k-mesh): 2 s on 16 vCPUs (AMD EPYC).", "Our DFT code, r²SCAN single point with band energies (2 atoms, 9×9×9 k-mesh, bands at 4 k-points): 5 s on 4 vCPUs (AMD EPYC).", "Our DFT code, r²SCAN DFPT Γ-point phonons, permittivity and Born charges with their ground state (2 atoms, 9×9×9 k-mesh, 9×9×9 k-mesh for the density and further k-points of its own for the field's response): 14 s on 4 vCPUs (Intel Xeon Platinum 8124M).", "pydefect, finite-size charge corrections, 17 runs: 1 to 2 s each on 4 vCPUs (AMD EPYC), summing to 33 s.", "Its runs, timed or not, include those on the perfect crystal, and the semilocal search for the defect's structures."]}}